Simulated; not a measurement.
{"series": "PtF4* → PtF3* + F* on PtSi(011)", "what_changes": "the layer that covers the face", "about": "These values are gathered from the members' own records, and the series may have further members that aren't given here. A pair of members is compared in the methods that have both. The methods disagree on it if two put it in opposite orders, each by more than any stated margin, and it's otherwise too close to tell if one is within that margin. Signs are counted likewise. A percentage is null where the mean size is within the margin. Agreement between methods doesn't show that they're right.", "quantities": [{"quantity": "the top above the reactants, in eV", "methods_and_checks": ["Plane-wave PAW DFT. rev-vdW-DF2 made the structures and vibrations, from starts that learned potentials proposed, and r²SCAN+rVV10, optB88-vdW and RPBE are single points on those structures. optB88-vdW is close kin to rev-vdW-DF2, so their agreement shows little. RPBE has no dispersion, so it binds large fragments too weakly, to the slab and to each other. A star marks what is adsorbed. Energies are electronic, with no zero-point energy unless they say so. PET-MAD ran with D3 dispersion. A covered cell keeps its whole layer, and no barrier to getting through that is counted. Against 15 barriers of small molecules on Ru, Rh, Ir and NiAl, derived from measurements (three are those of functionals that match molecular beams, one of them RPBE), the mean absolute error was 0.41 eV (46% of the mean size) in rev-vdW-DF2, 0.50 (55%) in r²SCAN+rVV10, 0.35 (39%) in optB88-vdW and 0.16 (18%) in RPBE. On average rev-vdW-DF2 put the 7 from the gas 0.56 eV (77%) too low, the 5 splittings on the surface 0.29 eV (31%) too low and the 3 recombinations 0.28 eV (22%) too high. In rev-vdW-DF2, 29 differences between them of over 0.2 eV (0.87 on average) were 58% off, and 86% had the right sign. So rev-vdW-DF2 missed our pass mark (0.2 eV and 25%, with differences under 50% off and 85% right in sign). RPBE met it. Trends between faces are barely tested. No measured case had a halogen, a precursor or a large ligand, or was on Mo or a silicide. That check is of clean faces. Among spectators only two values were checked, water's binding among O on Ru and CO's barrier to burning among O on Rh (with 0.44 of a layer, against the measured 0.5), and the mean absolute error was 0.18 eV (20% of the mean size) in rev-vdW-DF2, 0.33 (37%) in r²SCAN+rVV10, 0.18 (21%) in optB88-vdW and 0.27 (30%) in RPBE. These are too few for a pass."], "members": [{"member": "none", "rev-vdW-DF2": 0.06, "r²SCAN+rVV10": 0.14, "optB88-vdW": 0.05, "RPBE": 0.16}, {"member": "Pt*, 20 in the cell, or 12.7 a nm²", "note": "Its own record lists doubts. ", "r²SCAN+rVV10": 0.2, "optB88-vdW": -0.15, "RPBE": -0.2}]}]}